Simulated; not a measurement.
{"formula": "CaCo(CO3)2", "space_group": "R-3", "property": "infrared spectrum", "method": {"name": "r²SCAN+U (U = 2.3 eV on Co), from the harmonic vibrations at Γ and the Born charges, with those charges from Berry phases, and with the electronic permittivity in HSE06", "program": "dft", "known_error": "In our tests of r²SCAN on 200 measured infrared and Raman lines of 41 crystals, half of the frequencies were within 1.6% and nine in ten within 7%, soft ones worst, but no intensity was compared with a measurement; none of those tests was on a magnet."}, "notes": ["In our tests HSE06's electronic permittivity was 5% below the measured one in MnO, and 7 to 25% below PBEsol+U's in four oxides.", "By symmetry, the optical modes are 4Ag + 4Eg, seen in Raman spectra alone; and 5Au + 5Eu, seen in infrared spectra alone.", "Only a few kinds of bond are examined in naming a mode's motion, so it may also stretch others.", "The magnetic order has less symmetry than the atoms, and the modes are averaged over its domains, so any splitting that it causes is left out.", "The lines are at their harmonic, transverse frequencies. Stability away from Γ wasn't calculated. Intensities are areas, averaged over directions and for a mole of the formula as it's written. A relative one has the largest as 100, and is null where symmetry forbids the line. Brackets give the direction of the field that is absorbed. Only the main shares of the kinetic energy are given.", "The remaining notes are on the crystal's structure and ground state.", "In our tests on oxides, the gap in r²SCAN with a U missed measured ones by 0.5 eV on average, and was about as often too wide as too narrow.", "r²SCAN+U can choose the wrong magnetic order, or give one to a crystal that really has none."], "values": {"infrared_active_lines": 10, "strongest_line_cm-1": 1408, "its_intensity_km_per_mol": 6157, "total_intensity_km_per_mol": 7852, "highest_polar_longitudinal_frequency_cm-1": 1571, "lines": [{"frequency_cm-1": 143, "symmetry": "Eu (⊥ c)", "relative_intensity": 3, "raman_active": false, "kinetic_energy": "O 64%, Ca 30%"}, {"frequency_cm-1": 146, "symmetry": "Au (∥ c)", "relative_intensity": 3, "raman_active": false, "kinetic_energy": "O 65%, Co 19%"}, {"frequency_cm-1": 179, "symmetry": "Eg", "relative_intensity": null, "raman_active": true, "kinetic_energy": "O 85%, C 15%", "motion": "shifts CO₃ groups"}, {"frequency_cm-1": 224, "symmetry": "Eu (⊥ c)", "relative_intensity": 2, "raman_active": false, "kinetic_energy": "Co 49%, Ca 34%, O 17%"}, {"frequency_cm-1": 231, "symmetry": "Ag", "relative_intensity": null, "raman_active": true, "kinetic_energy": "O 91%"}, {"frequency_cm-1": 257, "symmetry": "Au (∥ c)", "relative_intensity": 0, "raman_active": false, "kinetic_energy": "Co 50%, Ca 45%"}, {"frequency_cm-1": 298, "symmetry": "Eg", "relative_intensity": null, "raman_active": true, "kinetic_energy": "O 97%", "motion": "turns CO₃ groups"}, {"frequency_cm-1": 316, "symmetry": "Eu (⊥ c)", "relative_intensity": 13, "raman_active": false, "kinetic_energy": "O 57%, Co 19%, Ca 18%", "motion": "stretches Co–O"}, {"frequency_cm-1": 336, "symmetry": "Au (∥ c)", "relative_intensity": 4, "raman_active": false, "kinetic_energy": "O 66%, Ca 24%"}, {"frequency_cm-1": 367, "symmetry": "Ag", "relative_intensity": null, "raman_active": true, "kinetic_energy": "O 84%, C 16%"}, {"frequency_cm-1": 718, "symmetry": "Eg", "relative_intensity": null, "raman_active": true, "kinetic_energy": "O 93%", "motion": "bends CO₃ groups"}, {"frequency_cm-1": 725, "symmetry": "Eu (⊥ c)", "relative_intensity": 0, "raman_active": false, "kinetic_energy": "O 92%", "motion": "bends CO₃ groups"}, {"frequency_cm-1": 856, "symmetry": "Au (∥ c)", "relative_intensity": 2, "raman_active": false, "kinetic_energy": "C 78%, O 22%", "motion": "bends CO₃ groups"}, {"frequency_cm-1": 862, "symmetry": "Ag", "relative_intensity": null, "raman_active": true, "kinetic_energy": "C 75%, O 25%", "motion": "bends CO₃ groups"}, {"frequency_cm-1": 1096, "symmetry": "Ag", "relative_intensity": null, "raman_active": true, "kinetic_energy": "O 100%", "motion": "stretches C–O symmetrically"}, {"frequency_cm-1": 1096, "symmetry": "Au (∥ c)", "relative_intensity": 0, "raman_active": false, "kinetic_energy": "O 100%", "motion": "stretches C–O symmetrically"}, {"frequency_cm-1": 1408, "symmetry": "Eu (⊥ c)", "relative_intensity": 100, "raman_active": false, "kinetic_energy": "C 74%, O 26%", "motion": "stretches C–O antisymmetrically"}, {"frequency_cm-1": 1422, "symmetry": "Eg", "relative_intensity": null, "raman_active": true, "kinetic_energy": "C 75%, O 25%", "motion": "stretches C–O antisymmetrically"}]}, "structure": {"cell": {"a": 4.83, "c": 15.932}, "sites": [["Ca", "3a", 0, 0, 0], ["Co", "3b", 0, 0, 0.5], ["C", "6c", 0, 0, 0.2423], ["O", "18f", 0.0244, 0.2775, 0.2434]], "relaxed_in": "r²SCAN+U (U = 2.3 eV on Co)", "starting_structure": "a calculated one from the Alexandria database"}, "ground_state": {"method": "r²SCAN+U", "program": "dft", "energy_above_hull_meV_per_atom": 3, "magnetic_order": "antiferromagnetic"}, "notes_on_the_results": {"notes": ["The Born charges, as means over directions and each element's atoms, are 2.52 for Ca, 2.34 for Co, 2.34 for C and −1.59 for O. A line's dipole needn't follow from the mean Born charges, since their principal values run from 0.33 to 3.34 for C and from −2.65 to −0.78 for O."]}, "run_times": {"this_property": ["r²SCAN+U finite-difference Γ-point phonons with their ground state (20 atoms, 40 k-points, spin-polarised): 32 min on 16 vCPUs (AMD EPYC).", "r²SCAN+U single point with Berry-phase polarisation, 31 runs (20 atoms, 60 k-points, spin-polarised): 10 to 23 s each on 16 vCPUs (AMD EPYC), summing to 8.8 min.", "HSE06 single point (20 atoms, 18 k-points, spin-polarised): 2.6 min on 16 vCPUs (AMD EPYC).", "HSE06 DFPT permittivity and Born charges with their ground state (20 atoms, 18 k-points, further k-points of its own for the field's response, spin-polarised): 4.1 min on 16 vCPUs (AMD EPYC).", "Together these used 13 vCPU-hours."]}}